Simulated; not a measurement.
{"material": "I4/mcm Ta₂Ni(110) on C2/m CuAl(10-1)", "family": "joints between two conductors", "design": {"substrate": "CuAl", "film": "Ta2Ni", "fit": 1}, "method": "One abrupt interface between two stoichiometric slabs in vacuum, at 0 K, with the film strained to the substrate. Indices are on the axes of each space group's standard setting. Each crystal was relaxed beforehand in r²SCAN+rVV10 in VASP. The learned potential PET-MAD ranked its faces and endings, and with D3 chose the arrangement, and but for magnetic metals and some other magnets set the film's thinning and inner displacements and each slab's far face, which DFT holds as they are. r²SCAN+rVV10 in our DFT code (PAW, 480 eV, dipole correction) relaxed up to 6 Å on each side of the interface, and the same atoms of each slab alone, for up to three pairs of endings. The values are those of the pair with the highest work of separation less the cost of its two cuts, which is the potential's less what the bare slabs gain in DFT.", "check_against_measurements": {"summary": "The works were compared with published values for 30 pairs. The 6 pairs of solid elements, whose values rest on estimated surface energies, were 0.27 J/m² off (root mean square), but the 24 of a metal on a carbide, nitride or boride, mostly measured as liquid drops and then raised by 28% (the median by which the solid metals' calculated surface energies exceed their liquids' measured surface tensions), were 1.3 J/m² too high on average, and their differences hardly beat predicting none (1.15 against 1.26 J/m²). The work functions of 41 faces, nearly all of elements, were 0.31 eV off, and 0.11 eV too low on average. Works between other compounds, and the distance, are unchecked. About a fifth of the library was added after this comparison: most of its magnets, ordered alloys and semimetals, every crystal of over 24 atoms, and those with Pr, Nd or a noble gas.", "properties": {"work of separation": {"bar": "missed, with an error in a change of 1.18 J/m², against a bar of 0.45 and 1.44 for predicting no change", "least_change_taken_as_resolved": "1.45 J/m²"}, "contact potential": {"bar": "missed, with an error in a change of 0.41 eV, against a bar of 0.30 and 0.82 for predicting no change", "least_change_taken_as_resolved": "0.45 eV"}}}, "warnings": ["Nothing tests how far the two crystals would react in time, or whether this interface could be grown. Other faces, endings or oxygen contents can give very different values."], "caution": "Some of these results are doubtful; see the notes after them.", "substrate": {"formula": "CuAl", "space_group": "C2/m", "lattice_lengths_A": [11.932, 4.062, 6.834], "face": "(10-1)", "cells_in_the_ending": 1, "outer_planes_before_relaxing": "CuAl, Al at 0.5 Å, Cu₃Al at 1.3 Å, Al at 2.1 Å", "on_the_relaxed_bare_face": "each element's outermost atom lies at a depth of 0.0 Å for Al and 0.2 Å for Cu", "bare_work_function_eV": 4.53}, "film": {"formula": "Ta2Ni", "space_group": "I4/mcm", "lattice_lengths_A": [6.167, 6.167, 4.831], "face": "(110)", "cells_in_the_ending": 1, "outer_planes_before_relaxing": "Ta₂, Ta at 1.4 Å, Ni₂ at 2.2 Å, Ta at 3.0 Å", "on_the_relaxed_bare_face": "each element's outermost atom lies at a depth of 0.0 Å for Ta and 2.1 Å for Ni", "note": "The lattice lengths are the unstrained crystal's, and the bare levels the strained film's.", "bare_work_function_eV": 4.03}, "fit": "4 cells of Ta₂Ni(110) on 2 of CuAl(10-1), with [1-13] along [010], in 79.6 Å² and 152 atoms; the film is strained by −0.7% and −4.9% in the plane and +3.5% along its normal", "values": {"work_of_separation_J_per_m2": 4.83, "shortest_distance_across_A": 2.58, "contact_potential_eV": -0.5}, "standard_errors": {}, "definitions": {"work_of_separation_J_per_m2": "The energy to part the interface into two relaxed slabs, with the film still strained.", "shortest_distance_across_A": "The shortest distance between an atom of the substrate and one of the film.", "contact_potential_eV": "The film's work function less the substrate's, on the bare faces that join."}, "search": ["the learned potential PET-MAD, with D3's dispersion, relaxed 72 placings of 9 pairs of endings, and has a work of separation of 5.01 J/m² for this one", "CuAl ends, before relaxing and in one cell of its face, in CuAl, Al at 0.5 Å, Cu₃Al at 1.3 Å, Al at 2.1 Å", "Ta₂Ni ends, before relaxing and in one cell of its face, in Ta₂, Ta at 1.4 Å, Ni₂ at 2.2 Å, Ta at 3.0 Å"], "other_endings": ["in the same DFT with CuAl ending in Al, CuAl at 0.9 Å, Al at 1.3 Å, Cu₃Al at 2.1 Å, which ranks 0.64 J/m² behind: contact potential −0.33 eV and work of separation 4.23 J/m², with a bare work function of 4.36 eV for CuAl and Ta–Al nearest across (its joined cell's furthest atom, of Al, moved 2.18 Å; less sure, for a rearranged joined cell and a rearranged bare slab)", "in the same DFT with CuAl ending in Al, CuAl at 0.9 Å, Al at 1.3 Å, Cu₃Al at 2.1 Å and Ta₂Ni ending in Ta, Ni₂ at 0.8 Å, Ta at 1.6 Å, Ta₂ at 3.0 Å, which ranks 0.71 J/m² behind: contact potential −0.49 eV and work of separation 4.17 J/m², with a bare work function of 4.36 eV for CuAl, a bare work function of 3.87 eV for Ta₂Ni and Ni–Al nearest across (its joined cell's furthest atom, of Al, moved 2.74 Å; less sure, for a rearranged joined cell and a rearranged bare slab)"], "bonding": "shortest distance across 2.58 Å (Ta–Cu, the film's atom first); contacts within 1.17 times their covalent radii and 0.7 Å of both atoms' shortest: Ta–Cu 26.4 per nm² at 2.58–3.24 Å, Ta–Al 36.4 per nm² at 2.62–3.29 Å", "structure": {"cell_A": [[8.124, 0.0, 0.0], [0.0, 9.795, 0.0], [0.0, 0.0, 40.32]], "symbols": "Al Cu Al Cu Cu Al Cu Al Cu Al Al Cu Al Cu Cu Al Cu Al Cu Al Al Cu Al Cu Cu Al Cu Al Cu Al Al Cu Al Cu Cu Al Cu Al Cu Al Al Cu Al Cu Cu Al Cu Al Cu Al Al Cu Al Cu Cu Al Cu Al Cu Al Al Cu Al Cu Cu Al Cu Al Cu Al Al Cu Al Cu Cu Al Cu Al Cu Al Ta Ni Ni Ta Ta Ta Ta Ni Ni Ta Ta Ta Ta Ni Ni Ta Ta Ta Ta Ni Ni Ta Ta Ta Ta Ni Ni Ta Ta Ta Ta Ni Ni Ta Ta Ta Ta Ni Ni Ta Ta Ta Ta Ni Ni Ta Ta Ta Ta Ni Ni Ta Ta Ta Ta Ni Ni Ta Ta Ta Ta Ni Ni Ta Ta Ta Ta Ni Ni Ta Ta Ta", "substrate_atoms": 80, "positions_from_the_learned_potential_A": [[4.06, 8.26, 7.3], [4.06, 1.04, 7.55], [4.06, 3.6, 8.06], [2.03, 2.34, 8.43], [2.03, 4.84, 8.64], [2.03, 9.75, 8.32], [2.03, 7.39, 8.63], [0.0, 6.13, 9.24], [8.12, 8.74, 9.71], [0.0, 1.43, 9.94], [2.03, 3.33, 10.64], [2.03, 5.99, 10.85], [2.03, 8.63, 11.14], [8.12, 7.27, 11.81], [8.12, 9.79, 11.99], [0.0, 4.9, 11.88], [8.12, 2.54, 12.12], [2.03, 1.21, 12.73], [2.03, 3.84, 13.04], [2.03, 6.44, 13.26], [0.0, 8.28, 14.02], [4.06, 1.08, 14.23], [4.06, 3.71, 14.54], [2.03, 2.34, 15.04], [2.03, 4.93, 15.28], [2.03, 0.01, 15.43], [2.03, 7.42, 15.48], [8.11, 6.09, 16.2], [0.09, 8.71, 16.47], [8.04, 1.5, 16.66], [2.04, 3.32, 17.15], [2.03, 5.96, 17.62], [2.04, 8.56, 18.32], [8.02, 7.36, 18.75], [8.11, 0.04, 18.77], [8.01, 4.97, 18.87], [0.06, 2.56, 18.8], [2.04, 1.32, 19.92], [2.04, 3.95, 19.29], [2.02, 6.33, 20.07], [8.12, 8.26, 7.3], [8.12, 1.04, 7.55], [8.12, 3.6, 8.06], [6.09, 2.34, 8.43], [6.09, 4.84, 8.64], [6.09, 9.75, 8.32], [6.09, 7.39, 8.63], [4.06, 6.13, 9.24], [4.06, 8.74, 9.71], [4.06, 1.43, 9.94], [6.09, 3.33, 10.64], [6.09, 5.99, 10.85], [6.09, 8.63, 11.14], [4.06, 7.27, 11.81], [4.06, 9.79, 11.99], [4.06, 4.9, 11.88], [4.06, 2.54, 12.12], [6.09, 1.21, 12.73], [6.09, 3.84, 13.04], [6.09, 6.44, 13.26], [4.06, 8.28, 14.02], [8.12, 1.08, 14.23], [8.12, 3.71, 14.54], [6.09, 2.39, 15.18], [6.09, 4.93, 15.31], [6.09, 9.79, 15.23], [6.09, 7.43, 15.45], [4.08, 6.09, 16.21], [3.97, 8.71, 16.47], [4.15, 1.5, 16.66], [6.09, 3.55, 17.38], [6.09, 6.04, 17.71], [6.09, 8.64, 17.63], [4.17, 7.36, 18.77], [4.08, 0.04, 18.78], [4.19, 4.97, 18.88], [4.01, 2.57, 18.8], [6.1, 1.36, 18.96], [6.1, 3.68, 20.04], [6.1, 8.64, 20.15], [8.12, 0.09, 33.02], [4.06, 0.09, 32.53], [2.03, 8.66, 32.49], [2.03, 1.31, 31.57], [0.64, 8.7, 30.23], [7.48, 1.28, 30.23], [2.03, 1.32, 28.85], [2.03, 8.66, 28.03], [4.06, 0.09, 28.01], [0.0, 0.09, 27.17], [2.67, 0.13, 25.78], [1.39, 2.5, 25.78], [0.01, 0.09, 24.37], [4.05, 0.08, 23.55], [2.03, 8.66, 23.51], [2.03, 1.31, 22.66], [0.64, 8.67, 21.28], [7.51, 1.26, 21.34], [8.12, 4.99, 33.02], [4.06, 4.99, 32.53], [2.03, 3.76, 32.49], [2.03, 6.21, 31.57], [0.64, 3.8, 30.23], [7.48, 6.17, 30.23], [2.03, 6.21, 28.85], [2.03, 3.76, 28.03], [4.06, 4.99, 28.01], [0.0, 4.99, 27.17], [2.67, 5.03, 25.79], [1.39, 7.4, 25.78], [8.12, 4.98, 24.38], [4.07, 4.99, 23.59], [2.03, 3.76, 23.55], [2.04, 6.22, 22.73], [0.6, 3.81, 21.4], [7.48, 6.19, 21.39], [4.06, 2.54, 33.02], [8.12, 2.54, 32.53], [6.09, 1.31, 32.49], [6.09, 3.76, 31.57], [4.7, 1.35, 30.23], [3.42, 3.73, 30.23], [6.09, 3.76, 28.85], [6.09, 1.31, 28.03], [8.12, 2.54, 28.01], [4.06, 2.54, 27.17], [6.74, 2.58, 25.79], [5.45, 4.94, 25.79], [4.06, 2.53, 24.37], [0.0, 2.53, 23.57], [6.1, 1.31, 23.53], [6.1, 3.75, 22.68], [4.68, 1.32, 21.34], [3.46, 3.73, 21.4], [4.06, 7.44, 33.02], [8.12, 7.43, 32.53], [6.09, 6.21, 32.49], [6.09, 8.66, 31.57], [4.7, 6.25, 30.23], [3.42, 8.62, 30.23], [6.09, 8.66, 28.85], [6.09, 6.21, 28.03], [8.12, 7.44, 28.01], [4.06, 7.44, 27.17], [6.74, 7.48, 25.79], [5.45, 0.05, 25.78], [4.06, 7.44, 24.38], [0.0, 7.44, 23.56], [6.09, 6.21, 23.56], [6.09, 8.66, 22.74], [4.7, 6.27, 21.4], [3.41, 8.62, 21.28]], "relaxed_positions_A": [[4.06, 8.26, 7.3], [4.06, 1.04, 7.55], [4.06, 3.6, 8.06], [2.03, 2.34, 8.43], [2.03, 4.84, 8.64], [2.03, 9.75, 8.32], [2.03, 7.39, 8.63], [0.0, 6.13, 9.24], [8.12, 8.74, 9.71], [0.0, 1.43, 9.94], [2.03, 3.33, 10.64], [2.03, 5.99, 10.85], [2.03, 8.63, 11.14], [8.12, 7.27, 11.81], [8.12, 9.79, 11.99], [0.0, 4.9, 11.88], [8.12, 2.54, 12.12], [2.03, 1.21, 12.73], [2.03, 3.84, 13.04], [2.03, 6.44, 13.26], [0.0, 8.28, 14.02], [4.06, 1.08, 14.23], [4.06, 3.71, 14.54], [2.03, 2.35, 15.07], [2.03, 4.94, 15.3], [2.03, 0.01, 15.41], [2.03, 7.41, 15.5], [8.11, 6.11, 16.25], [0.11, 8.71, 16.5], [8.04, 1.52, 16.68], [2.04, 3.34, 17.18], [2.03, 5.97, 17.63], [2.03, 8.55, 18.34], [8.02, 7.37, 18.83], [8.12, 0.04, 18.8], [8.01, 4.96, 18.9], [0.06, 2.55, 18.86], [2.04, 1.32, 19.95], [2.03, 3.94, 19.32], [2.02, 6.34, 20.09], [8.12, 8.26, 7.3], [8.12, 1.04, 7.55], [8.12, 3.6, 8.06], [6.09, 2.34, 8.43], [6.09, 4.84, 8.64], [6.09, 9.75, 8.32], [6.09, 7.39, 8.63], [4.06, 6.13, 9.24], [4.06, 8.74, 9.71], [4.06, 1.43, 9.94], [6.09, 3.33, 10.64], [6.09, 5.99, 10.85], [6.09, 8.63, 11.14], [4.06, 7.27, 11.81], [4.06, 9.79, 11.99], [4.06, 4.9, 11.88], [4.06, 2.54, 12.12], [6.09, 1.21, 12.73], [6.09, 3.84, 13.04], [6.09, 6.44, 13.26], [4.06, 8.28, 14.02], [8.12, 1.08, 14.23], [8.12, 3.71, 14.54], [6.09, 2.4, 15.21], [6.1, 4.94, 15.32], [6.09, 9.8, 15.24], [6.09, 7.43, 15.46], [4.08, 6.1, 16.26], [3.95, 8.71, 16.5], [4.15, 1.52, 16.68], [6.09, 3.56, 17.41], [6.1, 6.06, 17.76], [6.1, 8.64, 17.64], [4.17, 7.37, 18.82], [4.07, 0.05, 18.81], [4.19, 4.97, 18.93], [4.01, 2.56, 18.85], [6.1, 1.36, 18.98], [6.1, 3.68, 20.07], [6.1, 8.63, 20.16], [8.12, 0.09, 33.11], [4.06, 0.08, 32.61], [2.03, 8.65, 32.57], [2.03, 1.31, 31.66], [0.64, 8.69, 30.32], [7.48, 1.27, 30.32], [2.03, 1.31, 28.93], [2.03, 8.66, 28.11], [4.06, 0.09, 28.09], [0.0, 0.09, 27.25], [2.67, 0.11, 25.85], [1.39, 2.5, 25.86], [0.02, 0.09, 24.42], [4.05, 0.08, 23.62], [2.03, 8.66, 23.56], [2.03, 1.31, 22.69], [0.65, 8.66, 21.31], [7.52, 1.27, 21.38], [8.12, 4.98, 33.11], [4.06, 4.98, 32.61], [2.03, 3.76, 32.57], [2.03, 6.21, 31.66], [0.64, 3.8, 30.32], [7.48, 6.17, 30.32], [2.03, 6.21, 28.93], [2.03, 3.76, 28.11], [4.06, 4.98, 28.09], [0.0, 4.98, 27.25], [2.67, 5.01, 25.86], [1.39, 7.41, 25.85], [8.11, 4.98, 24.43], [4.07, 4.99, 23.67], [2.03, 3.75, 23.62], [2.04, 6.21, 22.76], [0.59, 3.8, 21.46], [7.47, 6.2, 21.42], [4.06, 2.53, 33.11], [8.12, 2.53, 32.61], [6.09, 1.31, 32.57], [6.09, 3.76, 31.66], [4.7, 1.35, 30.32], [3.42, 3.72, 30.32], [6.09, 3.76, 28.93], [6.09, 1.31, 28.11], [8.12, 2.54, 28.09], [4.06, 2.54, 27.25], [6.73, 2.56, 25.86], [5.45, 4.95, 25.87], [4.07, 2.53, 24.42], [-0.0, 2.53, 23.65], [6.1, 1.31, 23.58], [6.1, 3.76, 22.7], [4.68, 1.32, 21.38], [3.47, 3.74, 21.45], [4.06, 7.43, 33.11], [8.12, 7.43, 32.61], [6.09, 6.21, 32.57], [6.09, 8.66, 31.66], [4.7, 6.25, 30.32], [3.42, 8.62, 30.32], [6.09, 8.66, 28.93], [6.09, 6.21, 28.11], [8.12, 7.43, 28.09], [4.06, 7.43, 27.25], [6.73, 7.47, 25.86], [5.46, 0.06, 25.85], [4.05, 7.44, 24.44], [0.0, 7.44, 23.63], [6.09, 6.21, 23.62], [6.09, 8.66, 22.78], [4.7, 6.26, 21.44], [3.42, 8.63, 21.32]], "largest_force_eV_per_A": 0.021}, "notes_on_the_results": {"warnings": ["The joined cell has rearranged, moving an atom of Al in CuAl by 2.2 Å, and another search could end elsewhere."]}, "run_times": ["structure search with the learned potential PET-MAD and D3 (152 atoms): 386 s on 16 vCPUs (AMD EPYC).", "r²SCAN+rVV10 relaxation of a slab in our DFT code, 7 runs (72 to 152 atoms): 105 to 675 s each on 16 vCPUs (Intel Xeon).", "r²SCAN+rVV10 single point of a slab in our DFT code, 7 runs (72 to 152 atoms): 44 to 853 s each on 16 vCPUs (Intel Xeon)."]}